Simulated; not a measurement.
{"material": "amorphous SiO₂/largely crystalline HfO₂ with an oxide layer of C, at 3.6×10¹⁴ cations/cm²", "family": "thinner and thicker dipole layers between amorphous silica and largely crystalline hafnia", "design": {"dopant": "C", "codopant": null, "share": 50, "cations": 4}, "added_cations_1e14_per_cm2": {"C": 3.63}, "method": "Learned potentials made this structure. NEP89 quenched the two films, and PET-MAD relaxed them, and then, with every mass set to 25 u, melted the middle of the stack at 5000 K, held it at 3200 K for 4.5 ps, cooled it to 1400 K in 9 ps and then to 100 K, and relaxed it. r²SCAN at 500 eV (PAW, Γ point, dipole correction) then relaxed it for up to 12 steps, towards 0.12 eV/Å. Atoms tagged 0 stayed where the potentials put them, and those tagged 2 moved as one body. The undoped stacks' and crystalline oxides' values were calculated beforehand in the DFT code, with the same PAW files. A threshold shift is the vacuum step of a blank, which is the same stack with a layer of HfO₂, less this stack's. In trials with C alone, at eight cations a cell, no chain of bonds joined the silica to the hafnia in 12 of 16 cells. The shift of such a cell is that of two separate faces with the oxide between them, and not of a bonded gate stack. About half of the carbon was free CO₂. The blank's layer has as many cations as this one. What HSE06 adds to the blank is taken from a blank with eight. No cell was tested for whether bonds still join the silica to the hafnia.", "check_against_measurements": "At this dose the method failed its check. With La, Al and Y, mean shifts from the blank were 0.165 V off, where predicting no shift gives 0.166, though the three came out in the measured order. From the stack with no layer, which wasn't the check's zero, they were 0.05 V off. The measured values were interpolated or scaled from other doses, and the other elements and quantities are unchecked at this one. No measured shift was compared for C.", "limits": "There is no silicon channel, gate metal or fixed charge, and the layer was put at the interface by hand. The potentials have no explicit long-range electrostatics. PET-MAD's energies favour large dipoles more than r²SCAN's do, so it probably exaggerates differences between layers. The slab's free faces can set its gap. The melt's height is fixed by an assumed volume for each oxide, which the added thickness mostly repeats.", "note": "This is one small glass. Its step scatters from glass to glass by 0.6 to 1.2 V, depending on the layer, so only the mean of many is a prediction. A state's shares are as the DFT code divides it among the atoms, and another division would give other shares.", "zero_of_the_shifts": "The blank only adds HfO₂ to HfO₂, which should shift nothing, yet its vacuum step lies 0.21 ± 0.05 V from that of the stack with no layer, for an unknown cause. So the zero of these shifts is unsure by about that much, and those from the blank were mostly more negative than the measured ones.", "r2SCAN": {"vacuum_step_hafnia_less_silica_eV": -1.571, "slab_gap_eV": 4.047, "highest_filled_state_shares": {"O": 0.95, "Si": 0.0, "Hf": 0.05, "C": 0.0}, "lowest_empty_state_shares": {"O": 0.39, "Si": 0.0, "Hf": 0.6, "C": 0.01}, "threshold_shift_V": -0.162, "largest_force_left_eV_per_angstrom": 0.081, "dopants": {"C": {"effective_coordination_number": 2.62, "oxygen_bond_angstrom": 1.248, "share_of_its_oxygens_on_Si": 0.0, "share_of_its_oxygens_on_Hf": 0.6}}, "Si_O_Si_bridges": 45, "oxygens_on_one_Si": 6, "O_O_bonds": 0}, "structure_from_the_learned_potentials": {"cell_angstrom": [10.5, 10.5, 28.0], "elements": "O O O O Si O O Si Si Si O O Si O O O O Si Si O O O O O Si Si O Si O O O O O Si Si Si O Si Si Si Si O O O O O O Si O O O O O O O O O O Si Si Si O O Si O O Si O O O Si O O O O O Hf O O Hf O O O O Hf O O O O O O O Hf O Hf O Hf O O Hf O O Hf Hf Hf Hf O Hf Hf O O Hf O O Hf O O O O O O Hf Hf O Hf O O O O O Hf Hf Hf O O Hf O Hf O O Hf O O O C O O O C O C O O O O C", "tags": "101101000001100010010001011001010111111110001101100101011110111010010001211112222122122111112211122211121112211212122121211121121212222212211222111111111111", "positions_angstrom": [[2.538, 7.005, 9.762], [8.428, 9.501, 7.197], [1.201, 2.58, 9.428], [0.304, 6.22, 12.94], [6.46, 1.243, 5.72], [6.98, 6.459, 11.406], [7.334, 5.438, 5.438], [0.918, 10.482, 6.235], [5.293, 10.36, 7.965], [8.407, 6.592, 5.896], [3.147, 2.494, 5.804], [8.909, 4.771, 12.036], [6.507, 7.853, 10.725], [2.041, 4.934, 5.774], [6.105, 4.55, 7.687], [6.341, 0.931, 7.313], [5.208, 10.408, 9.552], [0.314, 2.493, 8.047], [7.405, 8.448, 7.892], [1.782, 10.128, 9.752], [0.814, 1.424, 6.957], [8.409, 8.034, 5.065], [5.873, 8.886, 7.504], [4.478, 5.128, 9.947], [0.693, 5.272, 6.642], [5.203, 10.311, 11.173], [5.519, 1.316, 11.722], [3.574, 0.929, 5.849], [9.287, 2.164, 8.44], [5.318, 2.767, 9.476], [3.861, 0.274, 7.324], [3.711, 9.934, 11.639], [2.281, 0.068, 5.337], [0.484, 9.513, 9.004], [9.8, 6.935, 14.092], [10.448, 5.054, 11.776], [4.046, 9.351, 16.993], [1.023, 6.702, 9.364], [9.018, 1.301, 9.786], [7.308, 5.066, 12.206], [2.158, 10.247, 11.326], [7.872, 6.982, 7.388], [10.147, 10.115, 5.286], [5.003, 0.852, 5.051], [6.276, 9.182, 11.666], [0.126, 8.023, 9.473], [0.218, 3.897, 7.306], [6.264, 2.38, 10.742], [1.841, 1.3, 11.726], [9.927, 5.966, 5.87], [1.153, 6.205, 7.869], [5.02, 7.593, 10.136], [7.592, 0.254, 5.06], [1.349, 9.088, 12.096], [3.555, 4.084, 7.814], [7.481, 1.469, 10.16], [3.426, 6.571, 12.076], [6.649, 3.743, 11.51], [0.864, 2.38, 11.029], [6.264, 4.364, 6.056], [3.876, 6.525, 10.519], [9.667, 10.358, 9.443], [0.275, 5.647, 10.329], [4.898, 4.13, 8.728], [9.826, 1.879, 11.072], [6.743, 2.852, 5.606], [3.355, 4.049, 6.189], [0.904, 3.754, 11.91], [0.94, 9.397, 7.439], [4.732, 4.597, 5.5], [8.635, 9.6, 5.588], [7.48, 8.33, 9.512], [4.704, 9.522, 21.134], [5.589, 7.552, 15.178], [7.672, 1.247, 14.629], [3.687, 6.159, 17.31], [7.219, 6.53, 15.199], [7.472, 0.776, 22.894], [2.175, 9.52, 20.928], [0.932, 2.522, 22.516], [7.472, 7.778, 22.905], [8.865, 4.684, 19.088], [7.472, 4.271, 22.9], [5.029, 4.276, 22.942], [4.628, 9.455, 18.797], [5.029, 7.77, 22.945], [4.708, 2.524, 21.129], [6.274, 0.192, 18.597], [9.442, 9.837, 17.207], [3.177, 4.351, 19.087], [1.067, 1.11, 18.45], [3.046, 8.638, 14.389], [6.177, 2.523, 22.523], [9.951, 9.522, 21.137], [2.082, 7.606, 13.145], [0.318, 8.088, 14.67], [2.602, 2.26, 18.767], [5.03, 0.775, 22.945], [7.424, 6.031, 20.945], [6.176, 9.522, 22.526], [4.798, 2.514, 17.955], [9.524, 6.144, 15.499], [6.663, 2.257, 18.848], [0.927, 6.023, 22.519], [9.796, 1.374, 17.685], [7.89, 9.354, 18.648], [8.717, 0.706, 19.309], [3.589, 7.772, 21.414], [6.172, 6.023, 22.526], [0.289, 5.571, 18.392], [0.343, 2.386, 15.896], [8.836, 7.774, 21.427], [6.193, 8.009, 18.821], [7.422, 9.524, 20.941], [4.828, 4.454, 17.492], [4.706, 6.024, 21.126], [10.285, 4.276, 22.947], [2.352, 2.83, 16.776], [2.226, 7.776, 22.892], [3.632, 0.672, 19.354], [9.952, 6.026, 21.133], [2.274, 6.334, 18.738], [7.288, 6.267, 18.685], [1.379, 7.615, 17.419], [3.592, 4.274, 21.411], [6.509, 5.489, 16.861], [5.933, 2.651, 15.241], [2.179, 2.525, 20.928], [3.452, 7.824, 19.364], [2.226, 4.27, 22.885], [3.835, 7.761, 15.92], [3.594, 0.773, 21.411], [8.84, 4.275, 21.426], [10.286, 0.774, 22.945], [9.955, 2.526, 21.133], [0.931, 9.52, 22.518], [8.778, 7.69, 19.361], [8.843, 0.774, 21.423], [2.226, 0.77, 22.882], [0.048, 3.378, 18.446], [10.132, 7.929, 16.631], [2.176, 6.029, 20.932], [10.283, 7.771, 22.949], [7.428, 2.528, 20.939], [10.082, 4.537, 18.625], [6.174, 4.424, 19.03], [6.919, 5.155, 13.759], [8.089, 7.582, 17.036], [1.415, 3.008, 15.959], [2.555, 6.024, 14.784], [6.805, 1.951, 14.937], [8.362, 7.462, 13.695], [3.837, 4.327, 15.432], [1.587, 4.048, 15.069], [7.988, 2.392, 17.482], [2.757, 4.818, 15.104]]}, "structure_after_r2SCAN": {"cell_angstrom": [10.5, 10.5, 28.0], "elements": "O O O O Si O O Si Si Si O O Si O O O O Si Si O O O O O Si Si O Si O O O O O Si Si Si O Si Si Si Si O O O O O O Si O O O O O O O O O O Si Si Si O O Si O O Si O O O Si O O O O O Hf O O Hf O O O O Hf O O O O O O O Hf O Hf O Hf O O Hf O O Hf Hf Hf Hf O Hf Hf O O Hf O O Hf O O O O O O Hf Hf O Hf O O O O O Hf Hf Hf O O Hf O Hf O O Hf O O O C O O O C O C O O O O C", "tags": "101101000001100010010001011001010111111110001101100101011110111010010001211112222122122111112211122211121112211212122121211121121212222212211222111111111111", "positions_angstrom": [[2.72, 7.128, 9.624], [8.428, 9.501, 7.197], [1.223, 2.522, 9.418], [0.685, 6.05, 13.001], [6.46, 1.243, 5.72], [7.155, 6.527, 11.471], [7.334, 5.438, 5.438], [0.918, 10.482, 6.235], [5.293, 10.36, 7.965], [8.407, 6.592, 5.896], [3.147, 2.494, 5.804], [9.146, 4.852, 11.877], [6.644, 7.889, 10.746], [2.041, 4.934, 5.774], [6.105, 4.55, 7.687], [6.341, 0.931, 7.313], [5.245, 10.425, 9.554], [0.314, 2.493, 8.047], [7.405, 8.448, 7.892], [1.844, 10.036, 9.796], [0.814, 1.424, 6.957], [8.409, 8.034, 5.065], [5.873, 8.886, 7.504], [4.532, 5.15, 9.92], [0.693, 5.272, 6.642], [5.303, 10.35, 11.171], [5.595, 1.361, 11.722], [3.574, 0.929, 5.849], [9.287, 2.164, 8.44], [5.346, 2.786, 9.498], [3.861, 0.274, 7.324], [3.828, 9.922, 11.656], [2.281, 0.068, 5.337], [0.534, 9.488, 9.018], [10.306, 6.665, 14.27], [10.721, 5.015, 11.771], [4.725, 9.03, 17.046], [1.191, 6.738, 9.349], [9.057, 1.281, 9.781], [7.551, 5.078, 12.142], [2.26, 10.172, 11.356], [7.872, 6.982, 7.388], [10.147, 10.115, 5.286], [5.003, 0.852, 5.051], [6.397, 9.234, 11.66], [0.208, 7.994, 9.51], [0.218, 3.897, 7.306], [6.346, 2.412, 10.724], [1.883, 1.209, 11.729], [9.927, 5.966, 5.87], [1.153, 6.205, 7.869], [5.178, 7.602, 10.138], [7.592, 0.254, 5.06], [1.546, 9.014, 12.227], [3.555, 4.084, 7.814], [7.519, 1.442, 10.148], [3.551, 6.548, 11.996], [6.842, 3.784, 11.426], [0.922, 2.293, 11.023], [6.264, 4.364, 6.056], [3.99, 6.573, 10.448], [9.727, 10.347, 9.438], [0.668, 5.63, 10.381], [4.898, 4.13, 8.728], [9.867, 1.843, 11.074], [6.743, 2.852, 5.606], [3.355, 4.049, 6.189], [1.041, 3.639, 11.919], [0.94, 9.397, 7.439], [4.732, 4.597, 5.5], [8.635, 9.6, 5.588], [7.572, 8.365, 9.504], [5.592, 9.082, 21.108], [6.017, 7.244, 15.32], [8.692, 1.148, 14.696], [4.449, 5.713, 17.282], [7.664, 6.322, 15.24], [8.361, 0.336, 22.868], [3.063, 9.08, 20.902], [1.821, 2.082, 22.49], [8.36, 7.338, 22.88], [9.669, 4.341, 19.014], [8.36, 3.831, 22.874], [5.917, 3.836, 22.916], [5.443, 9.041, 18.791], [5.917, 7.33, 22.919], [5.596, 2.084, 21.103], [7.1, -0.217, 18.588], [10.286, 9.35, 17.261], [4.033, 3.928, 19.092], [1.908, 0.735, 18.433], [3.536, 8.426, 14.455], [7.066, 2.083, 22.497], [10.839, 9.082, 21.111], [2.394, 7.564, 13.231], [0.893, 7.738, 14.878], [3.468, 1.853, 18.744], [5.918, 0.335, 22.919], [8.312, 5.591, 20.919], [7.064, 9.082, 22.5], [5.613, 2.087, 17.895], [10.117, 5.753, 15.596], [7.477, 1.87, 18.822], [1.815, 5.583, 22.493], [10.647, 0.885, 17.654], [8.685, 8.946, 18.671], [9.601, 0.264, 19.303], [4.477, 7.332, 21.388], [7.06, 5.583, 22.5], [1.028, 5.283, 18.192], [1.187, 1.988, 15.935], [9.724, 7.334, 21.401], [7.0, 7.601, 18.948], [8.31, 9.084, 20.915], [5.594, 4.023, 17.375], [5.594, 5.585, 21.1], [11.173, 3.836, 22.921], [3.169, 2.583, 16.802], [3.114, 7.336, 22.866], [4.489, 0.264, 19.345], [10.84, 5.586, 21.107], [3.112, 5.889, 18.726], [8.037, 5.859, 18.679], [2.304, 7.232, 17.347], [4.48, 3.834, 21.385], [7.233, 5.125, 16.855], [6.92, 2.507, 15.33], [3.067, 2.085, 20.902], [4.295, 7.364, 19.336], [3.114, 3.83, 22.859], [4.21, 7.484, 16.008], [4.482, 0.333, 21.385], [9.728, 3.835, 21.4], [11.174, 0.334, 22.919], [10.843, 2.086, 21.107], [1.819, 9.08, 22.492], [9.68, 7.26, 19.291], [9.731, 0.334, 21.397], [3.114, 0.331, 22.856], [0.906, 3.079, 18.469], [10.843, 7.341, 16.886], [3.064, 5.589, 20.906], [11.171, 7.331, 22.924], [8.316, 2.088, 20.913], [10.873, 4.208, 18.54], [6.978, 3.976, 18.964], [7.28, 5.071, 13.722], [8.708, 7.255, 17.081], [2.229, 2.669, 15.96], [3.18, 5.694, 14.781], [7.817, 1.831, 15.028], [8.902, 7.297, 13.915], [4.596, 4.039, 15.309], [2.354, 3.645, 15.02], [8.855, 1.963, 17.511], [3.481, 4.502, 15.044]]}, "run_times": ["melt and quench of 2 cells with the learned potential PET-MAD, 64 runs (156 atoms): 2,138 to 4,787 s each on 4 vCPUs (AMD EPYC, Intel Xeon).", "r²SCAN relaxation, 121 runs (156 atoms): 128 to 679 s each on 16 vCPUs (AMD EPYC, Intel Xeon).", "HSE06 single point, 3 runs (156 atoms): 426 to 552 s each on 16 vCPUs (AMD EPYC)."]}